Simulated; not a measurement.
{"material": "amorphous SiO₂/largely crystalline HfO₂ with an oxide layer of 75% In and 25% Sr", "family": "dipole layers between amorphous silica and largely crystalline hafnia", "design": {"dopant": "In", "codopant": "Sr", "share": 25}, "added_cations_1e14_per_cm2": {"In": 5.44, "Sr": 1.81}, "method": "Learned potentials made this structure. NEP89 quenched the two films, and PET-MAD relaxed them, and then, with every mass set to 25 u, melted the middle of the stack at 5000 K, held it at 3200 K for 4.5 ps, cooled it to 1400 K in 9 ps and then to 100 K, and relaxed it. r²SCAN at 500 eV (PAW, Γ point, dipole correction) then relaxed it for up to 12 steps, towards 0.12 eV/Å. Atoms tagged 0 stayed where the potentials put them, and those tagged 2 moved as one body. The undoped stacks' and crystalline oxides' values were calculated beforehand in the DFT code, with the same PAW files. A threshold shift is the vacuum step of a blank, which is the same stack with a layer of HfO₂, less this stack's.", "check_against_measurements": "This method missed its check: for six elements, differences between mean shifts were 0.32 V off, where 0.25 was allowed and predicting no change gives 0.44. That supports a large change's direction, and not its size. The other quantities are unchecked. No measured shift was compared for In. Measured with Sr alone, in other stacks: the most negative of five caps of unknown dose (Kirsch et al., Applied Physics Letters, 2008), whose shifts were 0.25 to 0.6 V in size (Sivasubramani et al., VLSI Symposium 2007).", "limits": "There is no silicon channel, gate metal or fixed charge, and the layer was put at the interface by hand. The potentials have no explicit long-range electrostatics. PET-MAD's energies favour large dipoles more than r²SCAN's do, so it probably exaggerates differences between layers. The slab's free faces can set its gap. The melt's height is fixed by an assumed volume for each oxide, which the added thickness mostly repeats.", "note": "This is one small glass. Its step scatters from glass to glass by 0.6 to 1.2 V, depending on the layer, so only the mean of many is a prediction. A state's shares are as the DFT code divides it among the atoms, and another division would give other shares.", "zero_of_the_shifts": "The blank only adds HfO₂ to HfO₂, which should shift nothing, yet its vacuum step lies 0.26 ± 0.05 V from that of the stack with no layer, for an unknown cause. So the zero of these shifts is unsure by about that much, and those from the blank were mostly more negative than the measured ones.", "threshold_shift_of_all_cells_V": {"mean": -0.549, "standard_error": 0.076, "cells": 127, "mean_from_the_stack_with_no_layer": -0.278}, "r2SCAN": {"vacuum_step_hafnia_less_silica_eV": 0.083, "slab_gap_eV": 2.945, "highest_filled_state_shares": {"O": 0.96, "Si": 0.0, "Hf": 0.04, "Sr": 0.0, "In": 0.0}, "lowest_empty_state_shares": {"O": 0.56, "Si": 0.03, "Hf": 0.06, "Sr": 0.01, "In": 0.33}, "threshold_shift_V": -1.479, "largest_force_left_eV_per_angstrom": 0.101, "dopants": {"In": {"effective_coordination_number": 4.74, "oxygen_bond_angstrom": 2.13, "share_of_its_oxygens_on_Si": 0.16, "share_of_its_oxygens_on_Hf": 0.74}, "Sr": {"effective_coordination_number": 4.86, "oxygen_bond_angstrom": 2.516, "share_of_its_oxygens_on_Si": 0.33, "share_of_its_oxygens_on_Hf": 0.56}}, "Si_O_Si_bridges": 46, "oxygens_on_one_Si": 4, "O_O_bonds": 0}, "structure_from_the_learned_potentials": {"cell_angstrom": [10.5, 10.5, 29.0], "elements": "O O Si O Si O O O O O Si Si O O O O O O O Si O O Si O O O O O Si O O O O Si O Si O Si O O Si O O O Si O O O Si O Si Si Si Si Si O O O O O O O O O Si Si Si Si O Si O Si O O O Hf O O O O O O O Hf Hf O O O O O Hf Hf O O O O O O Hf Hf O O Hf O Hf O O Hf Hf O Hf Hf O O Hf O Hf O O Hf O O O O O O Hf O Hf O O Hf O O O Hf O Hf Hf O O Hf Hf O Sr O In O O O O In O O O In O O O In Sr In In", "tags": "1110110010000111110001001100101010111010100110110100000000110000011111112122121211122221112122111121111112211221122212222121222211221112112221121111111111111111111", "positions_angstrom": [[3.296, 3.3, 11.387], [10.286, 4.578, 9.489], [1.266, 0.658, 9.219], [2.556, 7.418, 8.635], [3.869, 1.686, 14.419], [5.668, 6.25, 14.649], [2.048, 0.667, 7.808], [3.734, 3.728, 5.875], [1.277, 9.613, 9.749], [0.396, 8.59, 7.591], [4.088, 7.032, 8.285], [5.14, 9.681, 6.756], [4.251, 5.845, 7.198], [3.735, 0.483, 15.495], [4.386, 0.517, 11.142], [7.65, 3.948, 12.356], [0.354, 7.183, 9.924], [1.157, 5.248, 11.61], [7.866, 5.01, 7.486], [4.957, 4.532, 6.559], [5.914, 10.472, 7.958], [8.257, 10.46, 9.204], [1.022, 4.642, 8.449], [4.654, 8.32, 7.495], [5.46, 1.671, 14.001], [6.257, 9.198, 10.178], [7.579, 8.41, 7.787], [7.849, 2.363, 8.225], [8.712, 2.647, 12.31], [9.134, 9.117, 5.714], [10.14, 3.022, 12.79], [1.551, 3.405, 7.537], [7.118, 4.415, 9.818], [1.189, 8.236, 8.939], [6.302, 10.037, 12.695], [10.44, 5.77, 10.618], [4.634, 8.248, 11.804], [7.139, 3.821, 8.305], [3.735, 5.804, 11.573], [9.204, 5.132, 5.343], [2.634, 4.75, 11.015], [6.347, 9.361, 5.681], [3.873, 10.435, 6.083], [2.353, 4.88, 9.406], [5.346, 9.705, 11.429], [7.524, 7.031, 5.6], [6.421, 6.211, 11.663], [10.343, 1.38, 8.965], [2.306, 0.413, 6.225], [2.009, 1.402, 10.438], [7.704, 5.474, 5.937], [7.001, 9.549, 8.781], [0.225, 5.644, 5.73], [2.143, 3.384, 5.995], [7.676, 8.526, 6.161], [5.615, 3.677, 7.776], [6.231, 4.824, 5.531], [2.024, 1.841, 5.492], [5.011, 6.747, 9.556], [8.561, 2.081, 10.776], [0.423, 7.21, 5.274], [0.58, 5.734, 7.324], [1.295, 9.807, 5.559], [1.266, 4.502, 5.166], [0.193, 8.676, 5.999], [4.956, 6.769, 11.162], [7.522, 5.067, 11.211], [8.758, 1.486, 9.303], [8.958, 5.912, 11.289], [6.74, 0.7, 13.755], [0.561, 0.822, 15.681], [3.19, 1.647, 11.498], [9.173, 6.85, 22.0], [0.091, 3.536, 16.837], [7.423, 9.603, 23.773], [5.676, 8.314, 23.393], [5.759, 9.964, 18.543], [2.177, 4.331, 21.81], [7.337, 5.731, 20.231], [3.927, 1.92, 23.832], [3.67, 8.286, 20.005], [5.461, 7.124, 18.52], [3.941, 5.635, 20.029], [9.179, 3.072, 23.398], [0.425, 0.487, 22.299], [5.681, 4.322, 21.813], [0.429, 1.921, 23.826], [3.794, 0.617, 20.202], [2.589, 8.667, 14.492], [5.106, 8.379, 15.968], [9.174, 8.315, 23.392], [9.068, 6.654, 19.779], [3.92, 9.605, 23.767], [7.424, 7.163, 23.82], [4.478, 3.007, 19.732], [7.211, 10.494, 15.162], [2.562, 8.803, 17.855], [0.428, 10.446, 20.124], [7.425, 5.732, 22.293], [6.075, 6.646, 16.626], [6.987, 3.057, 19.396], [0.332, 5.8, 20.213], [5.852, 1.511, 19.356], [9.244, 5.529, 18.135], [2.339, 9.8, 19.593], [3.922, 7.165, 23.819], [3.925, 4.36, 23.765], [3.23, 6.825, 18.501], [9.048, 9.862, 19.52], [0.42, 9.606, 23.764], [3.923, 5.734, 22.293], [5.737, 8.564, 19.883], [10.024, 6.119, 14.971], [7.429, 1.918, 23.834], [3.926, 0.487, 22.305], [0.427, 4.361, 23.761], [3.788, 7.032, 14.814], [5.679, 9.573, 21.815], [2.176, 6.853, 21.995], [5.679, 3.069, 23.4], [2.178, 1.601, 22.011], [5.809, 4.742, 17.488], [5.675, 6.847, 22.003], [2.232, 6.073, 14.089], [2.172, 9.577, 21.809], [9.177, 4.326, 21.81], [2.178, 3.072, 23.396], [5.678, 1.598, 22.018], [2.541, 2.456, 19.748], [0.289, 8.612, 16.102], [9.176, 1.601, 22.014], [7.426, 0.484, 22.306], [7.725, 8.29, 19.98], [9.829, 8.152, 18.658], [2.586, 3.838, 18.218], [2.174, 8.317, 23.389], [3.431, 3.094, 15.085], [5.799, 4.638, 19.567], [0.424, 5.736, 22.288], [7.43, 4.359, 23.768], [9.169, 9.576, 21.813], [0.588, 4.559, 18.472], [9.91, 6.951, 16.802], [0.425, 7.165, 23.815], [0.916, 3.962, 14.535], [7.443, 0.453, 20.223], [2.043, 9.879, 16.111], [9.116, 0.252, 17.698], [1.342, 6.302, 17.718], [2.133, 1.004, 18.332], [0.576, 2.851, 19.581], [9.371, 10.095, 15.413], [3.798, 6.206, 16.634], [8.021, 1.506, 13.257], [9.564, 8.809, 13.714], [5.502, 10.313, 16.508], [5.355, 1.747, 17.38], [7.927, 7.332, 16.364], [2.947, 1.426, 13.089], [4.238, 3.505, 16.937], [7.925, 7.021, 13.808], [0.164, 1.649, 17.617], [0.775, 7.642, 14.106]]}, "structure_after_r2SCAN": {"cell_angstrom": [10.5, 10.5, 29.0], "elements": "O O Si O Si O O O O O Si Si O O O O O O O Si O O Si O O O O O Si O O O O Si O Si O Si O O Si O O O Si O O O Si O Si Si Si Si Si O O O O O O O O O Si Si Si Si O Si O Si O O O Hf O O O O O O O Hf Hf O O O O O Hf Hf O O O O O O Hf Hf O O Hf O Hf O O Hf Hf O Hf Hf O O Hf O Hf O O Hf O O O O O O Hf O Hf O O Hf O O O Hf O Hf Hf O O Hf Hf O Sr O In O O O O In O O O In O O O In Sr In In", "tags": "1110110010000111110001001100101010111010100110110100000000110000011111112122121211122221112122111121111112211221122212222121222211221112112221121111111111111111111", "positions_angstrom": [[3.29, 3.299, 11.374], [10.264, 4.57, 9.457], [1.238, 0.664, 9.206], [2.556, 7.418, 8.635], [3.64, 1.675, 14.399], [5.369, 6.263, 14.623], [2.048, 0.667, 7.808], [3.734, 3.728, 5.875], [1.269, 9.62, 9.742], [0.396, 8.59, 7.591], [4.088, 7.032, 8.285], [5.14, 9.681, 6.756], [4.251, 5.845, 7.198], [3.468, 0.486, 15.478], [4.321, 0.525, 11.091], [7.561, 3.956, 12.338], [0.343, 7.174, 9.908], [1.111, 5.201, 11.576], [7.866, 5.01, 7.486], [4.957, 4.532, 6.559], [5.914, 10.472, 7.958], [8.255, 10.455, 9.197], [1.022, 4.642, 8.449], [4.654, 8.32, 7.495], [5.235, 1.676, 13.983], [6.23, 9.22, 10.17], [7.579, 8.41, 7.787], [7.849, 2.363, 8.225], [8.591, 2.633, 12.342], [9.134, 9.117, 5.714], [10.014, 3.016, 12.823], [1.551, 3.405, 7.537], [7.095, 4.425, 9.807], [1.189, 8.236, 8.939], [6.18, 10.06, 12.697], [10.41, 5.755, 10.596], [4.57, 8.26, 11.756], [7.139, 3.821, 8.305], [3.683, 5.816, 11.58], [9.204, 5.132, 5.343], [2.6, 4.74, 11.02], [6.347, 9.361, 5.681], [3.873, 10.435, 6.083], [2.348, 4.879, 9.402], [5.282, 9.721, 11.403], [7.524, 7.031, 5.6], [6.377, 6.22, 11.657], [10.312, 1.379, 8.955], [2.306, 0.413, 6.225], [1.965, 1.449, 10.393], [7.704, 5.474, 5.937], [7.001, 9.549, 8.781], [0.225, 5.644, 5.73], [2.143, 3.384, 5.995], [7.676, 8.526, 6.161], [5.615, 3.677, 7.776], [6.231, 4.824, 5.531], [2.024, 1.841, 5.492], [4.993, 6.734, 9.56], [8.496, 2.049, 10.801], [0.423, 7.21, 5.274], [0.58, 5.734, 7.324], [1.295, 9.807, 5.559], [1.266, 4.502, 5.166], [0.193, 8.676, 5.999], [4.908, 6.769, 11.166], [7.486, 5.079, 11.205], [8.734, 1.485, 9.325], [8.926, 5.905, 11.253], [6.542, 0.735, 13.781], [0.259, 0.826, 15.72], [3.133, 1.651, 11.472], [8.809, 6.78, 22.012], [-0.285, 3.518, 16.855], [7.06, 9.533, 23.786], [5.312, 8.244, 23.406], [5.396, 9.917, 18.577], [1.814, 4.26, 21.823], [6.965, 5.692, 20.235], [3.563, 1.85, 23.845], [3.313, 8.234, 20.024], [5.102, 7.1, 18.499], [3.583, 5.588, 20.012], [8.816, 3.002, 23.41], [0.061, 0.416, 22.312], [5.317, 4.252, 21.826], [0.065, 1.85, 23.839], [3.415, 0.565, 20.217], [2.287, 8.699, 14.536], [4.803, 8.371, 15.972], [8.81, 8.245, 23.405], [8.703, 6.609, 19.799], [3.557, 9.534, 23.78], [7.061, 7.093, 23.833], [4.118, 2.955, 19.762], [6.938, 10.523, 15.197], [2.251, 8.766, 17.867], [0.065, 10.416, 20.139], [7.061, 5.661, 22.306], [5.742, 6.606, 16.622], [6.63, 3.002, 19.402], [-0.024, 5.753, 20.222], [5.496, 1.455, 19.397], [8.905, 5.514, 18.143], [1.974, 9.743, 19.617], [3.558, 7.095, 23.832], [3.561, 4.29, 23.778], [2.905, 6.799, 18.498], [8.692, 9.817, 19.543], [0.057, 9.536, 23.777], [3.56, 5.664, 22.306], [5.38, 8.496, 19.903], [9.724, 6.147, 14.987], [7.065, 1.848, 23.847], [3.562, 0.416, 22.318], [0.063, 4.291, 23.774], [3.485, 7.054, 14.8], [5.315, 9.503, 21.828], [1.812, 6.783, 22.008], [5.316, 2.999, 23.413], [1.814, 1.531, 22.024], [5.445, 4.708, 17.494], [5.311, 6.777, 22.016], [1.917, 6.13, 14.046], [1.809, 9.506, 21.822], [8.814, 4.256, 21.823], [1.814, 3.002, 23.408], [5.314, 1.527, 22.031], [2.185, 2.407, 19.781], [-0.016, 8.618, 16.151], [8.812, 1.531, 22.026], [7.063, 0.414, 22.319], [7.366, 8.248, 19.986], [9.493, 8.114, 18.694], [2.232, 3.767, 18.215], [1.81, 8.247, 23.402], [3.174, 3.083, 15.046], [5.445, 4.572, 19.58], [0.06, 5.666, 22.301], [7.066, 4.289, 23.781], [8.805, 9.506, 21.826], [0.238, 4.527, 18.493], [9.605, 6.946, 16.839], [0.062, 7.095, 23.828], [0.659, 4.007, 14.631], [7.089, 0.405, 20.236], [1.753, 9.91, 16.163], [8.776, 0.219, 17.712], [1.01, 6.255, 17.714], [1.772, 0.94, 18.346], [0.226, 2.812, 19.595], [9.072, 10.093, 15.488], [3.465, 6.205, 16.592], [7.825, 1.549, 13.294], [9.254, 8.855, 13.754], [5.208, 10.291, 16.533], [5.016, 1.711, 17.413], [7.6, 7.301, 16.386], [2.791, 1.388, 13.028], [3.892, 3.444, 16.959], [7.651, 7.043, 13.873], [-0.18, 1.634, 17.65], [0.465, 7.7, 14.135]]}, "run_times": ["melt and quench of 2 cells with the learned potential PET-MAD, 64 runs (163 atoms): 2,027 to 4,912 s each on 4 vCPUs (AMD EPYC, Intel Xeon).", "r²SCAN relaxation, 127 runs (163 atoms): 136 to 1,043 s each on 16 vCPUs (AMD EPYC, Intel Xeon).", "HSE06 single point, 4 runs (163 atoms): 420 to 833 s each on 16 vCPUs (AMD EPYC, Intel Xeon)."]}